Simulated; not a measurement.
{"formula": "NiPdPuO6", "space_group": "P-31c", "property": "magnetic ground state among collinear orders", "method": {"name": "r²SCAN+U (U = 2.4 eV on Ni and 1 eV on Pu)", "program": "dft", "known_error": "On oxides and halides with a U in our tests, it told rightly whether a magnet has a net moment or is an antiferromagnet in 158 of 184, missed measured ordered moments by 0.3 μB on average, and gave an order to 10 of 11 that really have none."}, "notes": ["The moments are spins alone, and a site's is that within a sphere whose radius is about 0.4 of its atom's shortest bond.", "The values with spin–orbit coupling rest on a further run, with no atom moved and the spins started along c. All the others leave it out. A small change in an actinide's spin doesn't show that the coupling matters little.", "The moments on plutonium are the spins alone, without the orbital moment, which opposes the spin and is usually as large or larger. The real moments on plutonium, and their order, may be quite different, or they may vanish.", "In our tests on oxides, the gap in r²SCAN with a U missed measured ones by 0.5 eV on average, and was about as often too wide as too narrow.", "With spin–orbit coupling a gap in r²SCAN+U is usually too narrow, so it needn't be nearer the real one than the gap without."], "caution": "Some of these results are doubtful; see the notes after them.", "values": {"magnetic_order": "ferromagnetic", "kind_of_order_is_decided_in_this_method": true, "net_moment_μB_per_formula_unit": 4.0, "magnetisation_T": 0.45, "site_moments_μB": {"Ni": 1.68, "Pd": 0.03, "Pu": 2.26, "O": -0.07}, "with_spin_orbit": {"sizes_of_spin_moments_μB": {"Ni": 1.68, "Pu": 2.07}, "net_spin_moment_μB_per_formula_unit": 3.9}, "without_it_on_the_same_k_points": {"sizes_of_spin_moments_μB": {"Ni": 1.68, "Pu": 2.26}, "net_spin_moment_μB_per_formula_unit": 4.0}, "list_of_orders": [{"order": "parallel spins", "energy_meV_per_magnetic_atom": 0}, {"order": "spins opposed in 1/3 of the Ni–Pu pairs at 3.73 Å and 2/3 of the Pu–Pu pairs at 5.37 Å", "energy_meV_per_magnetic_atom": 4.5}, {"order": "spins opposed in half of the Ni–Pu pairs at 3.73 Å and none of the Pu–Pu pairs at 5.37 Å", "energy_meV_per_magnetic_atom": 5.2}, {"order": "Ni opposed to Pu (spins opposed in all of the Ni–Pu pairs at 3.73 Å and none of the Pu–Pu pairs at 5.37 Å)", "energy_meV_per_magnetic_atom": 22}]}, "structure": {"cell": {"a": 5.177, "c": 8.922}, "sites": [["Ni", "2b", 0, 0, 0], ["Pd", "2c", "1/3", "2/3", 0.25], ["Pu", "2d", "2/3", "1/3", 0.25], ["O", "12i", -0.0095, 0.332, 0.627]], "relaxed_in": "r²SCAN+U (U = 2.4 eV on Ni and 1 eV on Pu)", "starting_structure": "a calculated one from the Alexandria database"}, "ground_state": {"method": "r²SCAN+U", "program": "dft", "energy_above_hull_meV_per_atom": 162}, "notes_on_the_results": {"notes": ["By their coarse meshes of k-points, the list's energies can be several meV off.", "This is the lowest state found from ten collinear starts. The list's distances and energies, per Ni or Pu atom, are from rougher runs with fewer k-points, on the structure relaxed from parallel spins. With the two compared states relaxed and with the full k-points, the best other state lies 4.2 meV per Ni or Pu atom higher. The list leaves out further states, from +5.3 up.", "The electrons with a U may settle in several states, and this is the lowest that a search found in this cell."]}}